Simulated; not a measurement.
{"material": "amorphous HfSiO₄", "defect": "Sc in place of Hf", "method": "These results are calculated by density functional theory, in the hybrid HSE06 unless a key names another functional. The film is modelled by 6 periodic cells, with no surface, which were chosen from 8 for a low energy, a wide gap and few dangling bonds. First the learned potential PET-MAD-S 1.6 quenched them from the melt at about 70 K/ps, with springs to keep hot anions from pairing. r²SCAN then aged each by keeping whichever of over 100 local disturbances lowered it, and r²SCAN+rVV10 relaxed it to zero stress. Plain r²SCAN then relaxed its atoms once more. Each site is a random Hf atom of a cell. The film only relaxes about the defect, and isn't melted or annealed with it, so an impurity that was there during growth may be bonded otherwise. Our plane-wave PAW DFT code relaxed each charge at fixed volume and spin, first in r²SCAN (500 eV) from distorted starts and from the neighbouring charges' structures, and then in HSE06 (450 eV) from the best of those, at Γ. Spin–orbit coupling and zero-point motion are left out. Charged cells have Kumagai and Oba's correction, and vertical levels that of Gake et al., both in our own code, with the film's dielectric constants from perturbation theory in r²SCAN, at Γ in one to three of its cells.", "known_error": "In our tests, mostly on vacancies, H and main-group guests in oxides and nitrides, a site's thermodynamic level in HSE06 moved by 0.05 eV in VASP at the same structures (root mean square), by 0.2 in a cell four times as large, and by 0.2 with 60% more starts, which moved a mean of six sites by 0.1. Most hardly moved, and a few by 1 eV or more. Those starts moved HSE06's vertical levels by 0.4 eV, and formation energies in both HSE06 and r²SCAN by 0.2, apart from two sites in Si₃N₄. Where we compared them, HSE06's gaps of such cells lay from about 1.5 eV under measured ones (SiO₂ and AlN) to about 1 over (Nb₂O₅), so whether a level near an edge is in a real film's gap isn't settled.", "check_against_measurements": "In HSE06, eleven vertical levels in amorphous oxides were 0.9 eV from measured absorption, photoemission and detrapping energies (root mean square), which misses our bar of 0.6, though an absorption also has the attraction that these leave out. The error in a change was 1.2 eV, against 2.1 for predicting none. HSE06's thermodynamic levels in two silicate glasses failed against redox potentials in melts: under 80% of pairs were in order, and changes were worse than predicting none. A melt compensates each charge and these cells don't, and the errors follow the defect's charge, by about 1 eV for each unit.", "definitions": "A level is the Fermi level at which two relaxed charges are equal in energy, whatever barrier lies between them. A vertical level keeps the atoms of its first charge, and has no attraction between electron and hole. Each method's edges are its own highest filled and lowest empty levels of the same cell with nothing added. They can be tail states, and they and the film's own traps can lie on the miscoordinated atoms that a fast quench leaves. U is the level at which a charge gains an electron less that at which it loses one. It is given only at sites where every carrier is on or beside the defect, and the spin on the Sc changes in both steps with no bond between anions made or broken, so its mean needn't be the difference of the mean levels. A carrier counts as spread if under about half of it lies in a sphere of 15 atoms' volume. So small a cell can't hold a shallow, hydrogen-like state. A state with no unpaired electron is spin-restricted. Each method has its own state of each charge, which is the lowest that it found, except that one with a spread carrier has to be 0.7 eV lower to count, and one with a carrier trapped elsewhere 0.5 eV. Charges that weren't tried can be lower, as the film itself can trap further carriers. A bond is any contact within 0.45 Å of the covalent radii's sum that no third atom bridges at over 80°. Formation energies have the Fermi level at the method's own valence edge, and exchange atoms with hcp Sc and hcp Hf. They leave out what the glass itself gained, where undoing the defect shows a gain. If the Sc held all the change, its formal valence would be the charge plus 4. An atom's spin or share is that in its Voronoi cell.", "charges_tried": ["0", "−1"], "site": "6 of 6", "place_angstrom": [3.76, 6.9, 3.51], "bonds_of_the_Hf_that_was_there_in_r2scan": "O at 1.99, O at 2.03, O at 2.05, O at 2.12, O at 2.17, O at 2.31 Å", "the_host_cells_atoms_by_number_of_bonds_in_r2scan": {"Hf": {"5": 3, "6": 12, "7": 3}, "O": {"2": 36, "3": 36}, "Si": {"4": 18}}, "structure_before_relaxing_made_from_the_r2scan_host": {"lattice_angstrom": [[11.503, -0.005, 0.246], [-0.005, 11.708, -0.087], [0.246, -0.087, 11.244]], "positions_angstrom": {"Hf1": [4.73, 9.12, 5.4], "Hf2": [11.22, 11.03, 1.56], "Hf3": [3.26, 10.63, 8.06], "Hf4": [6.1, 2.56, 10.02], "Hf5": [11.15, 4.14, 5.41], "Hf6": [0.31, 0.24, 9.45], "Hf7": [7.0, 9.18, 3.42], "Hf8": [7.96, 3.81, 1.02], "Hf9": [5.01, 0.48, 4.88], "Hf10": [8.44, 10.36, 5.98], "Hf11": [10.75, 2.57, 1.66], "Hf12": [0.2, 5.58, 2.58], "Hf13": [6.19, 4.19, 4.73], "Hf14": [1.15, 3.53, 7.86], "Hf15": [9.31, 4.44, 9.1], "Hf16": [8.78, 1.14, 3.91], "Hf17": [2.84, 3.65, 4.81], "O18": [5.08, 11.12, 8.54], "O19": [7.39, 2.62, 5.31], "O20": [8.07, 10.08, 10.47], "O21": [9.92, 3.2, 11.4], "O22": [4.56, 1.51, 2.3], "O23": [4.51, 2.45, 4.93], "O24": [8.38, 10.76, 4.04], "O25": [1.13, 10.72, 4.95], "O26": [1.14, 11.14, 7.56], "O27": [5.47, 7.88, 3.83], "O28": [8.85, 7.53, 6.06], "O29": [4.18, 7.17, 1.52], "O30": [2.45, 2.82, 10.64], "O31": [10.13, 10.99, 9.15], "O32": [10.37, 10.15, 6.42], "O33": [10.85, 6.95, 7.58], "O34": [1.98, 6.53, 2.33], "O35": [0.61, 4.25, 0.92], "O36": [5.68, 4.45, 6.58], "O37": [0.27, 2.0, 8.65], "O38": [9.81, 2.66, 5.28], "O39": [4.0, 8.75, 7.37], "O40": [4.64, 1.43, 10.72], "O41": [2.02, 6.72, 7.61], "O42": [6.63, 2.12, 0.71], "O43": [2.31, 2.56, 3.18], "O44": [0.53, 8.11, 9.31], "O45": [8.84, 2.58, 2.45], "O46": [6.76, 9.24, 5.72], "O47": [8.51, 5.93, 8.13], "O48": [2.34, 0.88, 1.07], "O49": [6.34, 3.58, 2.67], "O50": [1.36, 5.11, 4.4], "O51": [9.48, 10.23, 1.32], "O52": [10.56, 0.79, 2.93], "O53": [6.78, 1.02, 3.3], "O54": [6.97, 9.44, 1.51], "O55": [10.72, 6.71, 1.57], "O56": [3.85, 10.98, 6.02], "O57": [3.78, 7.14, 5.62], "O58": [7.65, 5.52, 4.67], "O59": [10.01, 5.72, 10.44], "O60": [7.64, 3.94, 10.27], "O61": [2.98, 5.41, 11.24], "O62": [4.44, 6.16, 8.07], "O63": [8.8, 0.68, 6.1], "O64": [1.87, 8.01, 0.22], "O65": [6.29, 0.24, 6.39], "O66": [1.07, 8.8, 6.71], "O67": [2.98, 0.01, 3.55], "O68": [2.47, 0.39, 9.62], "O69": [3.12, 4.03, 7.05], "O70": [11.27, 0.98, 0.4], "O71": [0.74, 10.19, 10.8], "O72": [3.01, 9.03, 3.99], "O73": [6.84, 1.36, 8.74], "O74": [4.89, 3.74, 9.03], "O75": [7.73, 10.74, 7.99], "O76": [4.26, 5.01, 4.05], "O77": [1.16, 2.95, 5.82], "O78": [8.34, 5.67, 1.42], "O79": [8.46, 7.83, 3.58], "O80": [10.28, 5.95, 4.47], "O81": [1.17, 4.69, 9.47], "O82": [10.96, 4.36, 7.49], "O83": [5.42, 10.47, 3.91], "O84": [8.8, 7.98, 0.19], "O85": [8.98, 8.61, 8.41], "O86": [11.08, 3.72, 3.33], "O87": [8.7, 2.96, 7.78], "O88": [1.09, 10.15, 2.43], "O89": [2.82, 9.36, 9.46], "Si90": [2.98, 1.28, 2.51], "Si91": [8.6, 2.3, 6.36], "Si92": [3.53, 7.18, 7.22], "Si93": [1.56, 8.88, 10.3], "Si94": [0.46, 10.25, 6.33], "Si95": [6.07, 2.03, 2.23], "Si96": [6.41, 0.03, 7.99], "Si97": [2.75, 6.85, 0.89], "Si98": [9.26, 7.24, 7.6], "Si99": [3.07, 1.34, 10.81], "Si100": [0.71, 7.64, 7.78], "Si101": [1.84, 4.31, 10.87], "Si102": [9.43, 6.55, 0.59], "Si103": [4.55, 4.57, 7.71], "Si104": [8.79, 6.67, 4.64], "Si105": [8.82, 10.08, 9.07], "Si106": [8.27, 9.43, 0.6], "Si107": [2.06, 10.32, 3.7], "Sc108": [3.76, 6.9, 3.51]}}, "gap_in_hse06_ev": 5.85, "gap_in_r2scan_ev": 4.68, "levels": [{"charges": "0/−1", "above_valence_edge_in_hse06_ev": 0.87, "below_conduction_edge_in_hse06_ev": 4.98, "above_valence_edge_in_r2scan_ev": 0.19, "notes_on_hse06": ["Here the spin changes on the atoms beside the Sc, and hardly on the Sc itself."]}], "vertical_levels": [{"from_charge": "0", "to_charge": "−1", "above_valence_edge_in_hse06_ev": 2.59, "below_conduction_edge_in_hse06_ev": 3.27}], "states_in_hse06": [{"charge": "0", "unpaired_electrons": 1, "carriers": "on or beside the defect", "lowest_of_the_charges_tried_at_fermi_levels": "below 0.87 eV", "formation_energy_in_r2scan_ev": 2.65, "bonds_of_the_added_Sc": "O at 2.02, O at 2.03, O at 2.10, O at 2.11, O at 2.18, O at 2.45 Å", "atoms_with_most_spin": [{"atom": "O27", "spin": 0.86, "from_the_added_atom_angstrom": 2.2, "bonds": "Hf at 2.17, Sc at 2.18, Hf at 2.23 Å"}], "other_minima": [{"uncorrected_energy_over_this_in_hse06_ev": -0.27, "unpaired_electrons": 1, "carriers": "some trapped elsewhere in the film"}, {"uncorrected_energy_over_this_in_hse06_ev": 0.09, "unpaired_electrons": 1}], "unpaired_electrons_tried_in_either_method": [1], "starts": {"HSE06": 4, "r²SCAN": 8}, "largest_force_ev_per_angstrom": 0.028, "relaxed_positions_of_atoms_that_moved_over_0.15_angstrom": {"O41": [2.01, 6.71, 7.44], "O57": [3.96, 7.13, 5.59], "O65": [6.37, 0.12, 6.33], "O73": [6.77, 1.43, 8.62], "Sc108": [3.62, 6.75, 3.55]}}, {"charge": "−1", "unpaired_electrons": 0, "lowest_of_the_charges_tried_at_fermi_levels": "above 0.87 eV", "formation_energy_in_r2scan_ev": 2.83, "correction_included_in_hse06_ev": 0.32, "bonds_of_the_added_Sc": "O at 2.00, O at 2.03, O at 2.06, O at 2.15, O at 2.19, O at 2.50 Å", "unpaired_electrons_tried_in_either_method": [0], "starts": {"HSE06": 1, "r²SCAN": 7}, "largest_force_ev_per_angstrom": 0.023}]}